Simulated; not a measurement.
{"material": "amorphous TiO₂ on monolayer WSe₂", "family": "amorphous insulators on monolayer channels", "design": {"channel": "WSe2", "host": "Ti", "guest": null, "share": 0.5, "nitrogen": 0}, "what": "one periodic stack of amorphous TiO₂ and monolayer WSe₂, with two interfaces", "formula": "Ti41W12H8O86Se24", "method": "A stack is periodic, with one perfect trigonal prismatic sheet of 12 formula units between the two faces of a film of the insulator. The film was melted and quenched alone by the learned potential PET-MAD, with every mass set to 25 u, and four hydrogens on each face, which extra anions balance (two H₂O in an oxide). Restraints kept it within 21 Å, the anions apart, and each hydrogen on an anion near its face. That potential, with D3's dispersion, laid the sheet on the film and set the stack's height. Then r²SCAN+rVV10 relaxed its atoms for up to about eight steps at Γ, and r²SCAN at one other k-point lined up the sheet and the film's middle by the potentials at their atoms. The insulator's edges are medians over 6 cells of the glass alone, which PET-MAD quenched and r²SCAN relaxed. They are from PBE0 with 1/ε∞ of exact exchange, in one snapshot of PET-MAD's zero-point and 300 K vibrations. The sheet is cut from the 2H crystal, as r²SCAN+rVV10 relaxes that. Its edges are the free sheet's in HSE06, each moved as spin–orbit coupling moves r²SCAN's. The code is our DFT code, but for the crystal, the spin–orbit shifts and the glass's ε∞, which are VASP's.", "check_against_measurements": {"summary": "This method failed its check, against 20 barriers for holes by photoemission on MoS₂ and WS₂ of one or more layers. A change of insulator was 1.31 eV off (root mean square), where 0.5 was allowed and predicting no change gives 1.28. The values were 1.0 eV off, and the worst, one each of TiO₂ and ZnO, 2.5 eV. Three changes of channel on silica were 0.95 eV off, against 0.57. Six conduction edges by internal photoemission were from 0.4 eV too low to 1.4 eV too high. These figures are from before hydrogen was tethered to the anions in the melt. The channel's gap, which the barrier for electrons subtracts, is unchecked, as are the density, the permittivity and the bonds.", "properties": {}}, "caveats": ["The barriers rest on the dipoles of the film's faces, which the potential and the assumed amount of hydrogen set, and the standard errors leave that out. The potential feels no long-range field, and nothing keeps a film unpolarised. So a stack's barriers are for the film's middle, between faces whose own can differ by 2 eV. An insulator that is grown on a sheet may meet it quite differently, and its screening of the sheet's gap isn't included.", "A stack has a gap if r²SCAN gives it over 0.3 eV at its one k-point. The others are averaged in, and the mean is unsound if they are the majority.", "By our own rule, a cell is partly crystallised if its cations' strongest Bragg peak is over half a perfect crystal's. Glassy ones have 0.15 to 0.4 of it, and some lie between.", "The hybrid's gaps of these glasses can miss those of real films by about 2 eV either way. Silica's is 9.9 eV against a measured 8.9 (Afanas'ev and Stesmans, 2000).", "The quick quench leaves defects in some films, such as molecules of water, or silicon with under four anions."], "this_stack": {"electron_barrier_ev": -0.47, "hole_barrier_ev": 3.368, "r2scan_gap_at_one_k_point_ev": 0.825}, "mean_of_all_stacks": {"electron_barrier_ev": -0.404, "hole_barrier_ev": 3.302, "percent_with_a_gap": 100.0}, "partly_crystallised": false, "strongest_bragg_peak_of_the_cations": 0.286, "closest_pair_across_without_hydrogen": {"atoms": "Se–O", "angstrom": 2.87}, "hydrogens_on_no_anion": 0, "oxygens_with_two_or_more_hydrogens": 0, "quench_ps": 14.4, "structure_from_learned_potential": {"lattice_angstrom": [[11.424, 0.0, 0.0], [-5.712, 9.894, 0.0], [0.0, 0.0, 23.012]], "sites_fractional": [["W", 0.1806, 0.6683, 0.0653], ["Se", 0.8476, 0.3334, 0.9923], ["Se", 0.8481, 0.3348, 0.1361], ["W", 0.3474, 0.0022, 0.0666], ["Se", 0.0154, 0.6687, 0.9924], ["Se", 0.0126, 0.6665, 0.1373], ["W", 0.1804, 0.1672, 0.0654], ["Se", 0.8501, 0.8365, 0.9919], ["Se", 0.8462, 0.8333, 0.1367], ["W", 0.3476, 0.5005, 0.0641], ["Se", 0.0145, 0.1671, 0.9925], ["Se", 0.0138, 0.1674, 0.1377], ["W", 0.5145, 0.8346, 0.0647], ["Se", 0.1795, 0.5003, 0.9934], ["Se", 0.1815, 0.5009, 0.137], ["W", 0.5136, 0.334, 0.0643], ["Se", 0.1819, 0.0013, 0.9933], ["Se", 0.1796, 0.0009, 0.1385], ["W", 0.682, 0.6689, 0.0629], ["Se", 0.3464, 0.333, 0.9922], ["Se", 0.3482, 0.3355, 0.1369], ["W", 0.8478, 0.0011, 0.0649], ["Se", 0.5139, 0.668, 0.9918], ["Se", 0.5158, 0.6668, 0.135], ["W", 0.6809, 0.1672, 0.0649], ["Se", 0.3473, 0.8373, 0.9945], ["Se", 0.348, 0.8336, 0.1379], ["W", 0.848, 0.5013, 0.0639], ["Se", 0.5134, 0.1662, 0.993], ["Se", 0.5159, 0.1701, 0.1378], ["W", 0.0144, 0.8347, 0.0652], ["Se", 0.6809, 0.5002, 0.9913], ["Se", 0.6809, 0.503, 0.1345], ["W", 0.0139, 0.333, 0.0648], ["Se", 0.6808, 0.001, 0.9923], ["Se", 0.6806, 0.0003, 0.1372], ["O", 0.0463, 0.8591, 0.2999], ["O", 0.7615, 0.7334, 0.851], ["Ti", 0.9834, 0.3158, 0.3578], ["Ti", 0.7477, 0.6664, 0.4601], ["Ti", 0.4171, 0.2443, 0.7147], ["Ti", 0.4769, 0.7625, 0.7527], ["O", 0.6159, 0.5286, 0.5174], ["O", 0.0968, 0.2348, 0.7742], ["O", 0.8315, 0.9865, 0.7876], ["Ti", 0.2915, 0.4147, 0.4025], ["Ti", 0.8393, 0.1119, 0.6051], ["Ti", 0.4182, 0.1816, 0.3763], ["O", 0.0987, 0.2694, 0.4062], ["Ti", 0.9204, 0.1496, 0.7556], ["O", 0.0953, 0.6781, 0.3552], ["O", 0.2908, 0.5385, 0.5585], ["Ti", 0.5419, 0.551, 0.6984], ["O", 0.6123, 0.0786, 0.8358], ["Ti", 0.5465, 0.6716, 0.3151], ["Ti", 0.3749, 0.9165, 0.4784], ["O", 0.6245, 0.0098, 0.2942], ["O", 0.9046, 0.184, 0.3041], ["O", 0.5421, 0.9449, 0.5035], ["Ti", 0.6381, 0.3595, 0.4877], ["O", 0.7952, 0.6671, 0.6318], ["O", 0.3805, 0.0288, 0.3239], ["O", 0.2312, 0.6908, 0.6609], ["O", 0.3814, 0.5884, 0.7073], ["O", 0.9225, 0.7536, 0.4167], ["O", 0.5112, 0.0593, 0.4148], ["O", 0.74, 0.4005, 0.2404], ["O", 0.3095, 0.7986, 0.3018], ["O", 0.2976, 0.7197, 0.7849], ["O", 0.0482, 0.368, 0.5021], ["O", 0.9999, 0.6387, 0.768], ["O", 0.4624, 0.6914, 0.2522], ["Ti", 0.1239, 0.1807, 0.6343], ["O", 0.6536, 0.1507, 0.7102], ["Ti", 0.6564, 0.208, 0.7822], ["O", 0.0137, 0.1726, 0.5729], ["O", 0.0427, 0.4968, 0.8599], ["O", 0.4945, 0.2734, 0.4443], ["O", 0.453, 0.7484, 0.3594], ["O", 0.3407, 0.6862, 0.8964], ["O", 0.473, 0.7662, 0.611], ["Ti", 0.1723, 0.7777, 0.5913], ["O", 0.3302, 0.9428, 0.6115], ["O", 0.8581, 0.2784, 0.6084], ["O", 0.3421, 0.0426, 0.5076], ["O", 0.5062, 0.5433, 0.6137], ["Ti", 0.9302, 0.5713, 0.397], ["O", 0.405, 0.3992, 0.7381], ["O", 0.2018, 0.9959, 0.3958], ["Ti", 0.2518, 0.6484, 0.3599], ["O", 0.2884, 0.2412, 0.3764], ["O", 0.1918, 0.3545, 0.6642], ["O", 0.6876, 0.7009, 0.3926], ["O", 0.7987, 0.0776, 0.5162], ["O", 0.0226, 0.5751, 0.4613], ["Ti", 0.4795, 0.9295, 0.3517], ["O", 0.2599, 0.19, 0.5892], ["O", 0.9448, 0.9897, 0.3648], ["O", 0.2596, 0.7615, 0.5222], ["O", 0.6222, 0.7431, 0.7164], ["O", 0.8717, 0.4934, 0.6805], ["O", 0.0277, 0.9755, 0.6375], ["O", 0.0507, 0.8136, 0.5633], ["Ti", 0.4544, 0.5501, 0.5297], ["Ti", 0.0947, 0.9388, 0.7071], ["Ti", 0.3719, 0.1264, 0.5783], ["O", 0.5803, 0.8032, 0.8147], ["O", 0.7581, 0.5088, 0.4398], ["O", 0.5602, 0.7217, 0.5081], ["O", 0.2221, 0.1315, 0.7056], ["Ti", 0.6105, 0.8665, 0.5609], ["Ti", 0.634, 0.4715, 0.5974], ["O", 0.1553, 0.4695, 0.3348], ["Ti", 0.7503, 0.8007, 0.781], ["O", 0.9261, 0.1263, 0.6773], ["O", 0.8603, 0.2639, 0.7822], ["O", 0.0683, 0.5717, 0.5785], ["Ti", 0.8716, 0.6474, 0.7073], ["O", 0.8926, 0.409, 0.364], ["O", 0.2542, 0.5672, 0.4344], ["Ti", 0.8577, 0.7832, 0.3492], ["O", 0.4213, 0.5131, 0.3528], ["Ti", 0.792, 0.0126, 0.3385], ["O", 0.7095, 0.2517, 0.4807], ["Ti", 0.8976, 0.8262, 0.5882], ["O", 0.306, 0.8316, 0.4069], ["Ti", 0.2058, 0.8719, 0.3418], ["Ti", 0.5181, 0.0267, 0.6615], ["O", 0.8331, 0.7945, 0.5155], ["Ti", 0.3248, 0.6119, 0.6324], ["O", 0.2191, 0.9063, 0.7498], ["Ti", 0.6737, 0.4667, 0.2959], ["Ti", 0.903, 0.4507, 0.6081], ["O", 0.9279, 0.8375, 0.7425], ["O", 0.299, 0.4779, 0.8198], ["O", 0.4745, 0.8987, 0.7157], ["Ti", 0.9806, 0.1918, 0.4854], ["O", 0.8617, 0.1737, 0.4168], ["O", 0.762, 0.4037, 0.8057], ["O", 0.7121, 0.6002, 0.7453], ["O", 0.4556, 0.155, 0.6561], ["O", 0.0653, 0.0879, 0.4771], ["O", 0.7714, 0.906, 0.5979], ["O", 0.1124, 0.4798, 0.7544], ["O", 0.3686, 0.4284, 0.4721], ["O", 0.6045, 0.5654, 0.2709], ["O", 0.5459, 0.3112, 0.3318], ["O", 0.6366, 0.0299, 0.608], ["O", 0.6566, 0.9618, 0.3921], ["O", 0.7794, 0.4643, 0.5634], ["Ti", 0.1134, 0.0936, 0.4039], ["O", 0.5787, 0.4082, 0.6721], ["Ti", 0.9574, 0.4579, 0.7919], ["Ti", 0.1739, 0.7383, 0.7333], ["O", 0.8302, 0.6085, 0.3279], ["O", 0.5294, 0.2958, 0.5621], ["Ti", 0.1465, 0.5524, 0.5008], ["Ti", 0.2276, 0.5767, 0.8396], ["O", 0.7406, 0.8434, 0.3047], ["O", 0.0626, 0.7707, 0.6714], ["O", 0.4946, 0.2167, 0.7745], ["Ti", 0.2256, 0.3977, 0.7453], ["Ti", 0.6848, 0.0917, 0.455], ["H", 0.7889, 0.3592, 0.2563], ["H", 0.4088, 0.7353, 0.2576], ["H", 0.0651, 0.9425, 0.2814], ["H", 0.6181, 0.0309, 0.2543], ["H", 0.6143, 0.9948, 0.8322], ["H", 0.694, 0.7196, 0.8795], ["H", 0.7253, 0.4634, 0.8003], ["H", 0.4322, 0.7443, 0.8825]]}, "structure_after_r2scan": {"lattice_angstrom": [[11.424, 0.0, 0.0], [-5.712, 9.894, 0.0], [0.0, 0.0, 23.012]], "sites_fractional": [["W", 0.2193, 0.6952, 0.0644], ["Se", 0.8849, 0.3601, 0.9915], ["Se", 0.886, 0.3617, 0.1368], ["W", 0.386, 0.0289, 0.0652], ["Se", 0.0532, 0.6953, 0.9914], ["Se", 0.0522, 0.6941, 0.137], ["W", 0.2192, 0.1951, 0.0647], ["Se", 0.8886, 0.8638, 0.991], ["Se", 0.8857, 0.8608, 0.1367], ["W", 0.3866, 0.5281, 0.0637], ["Se", 0.0526, 0.1944, 0.9917], ["Se", 0.0522, 0.1942, 0.1374], ["W", 0.5523, 0.8611, 0.0638], ["Se", 0.2162, 0.5253, 0.9928], ["Se", 0.2195, 0.5275, 0.1366], ["W", 0.5525, 0.3617, 0.0641], ["Se", 0.22, 0.0287, 0.9922], ["Se", 0.2185, 0.028, 0.1376], ["W", 0.721, 0.6962, 0.0627], ["Se", 0.3855, 0.3607, 0.9914], ["Se", 0.3866, 0.3626, 0.137], ["W", 0.8865, 0.0281, 0.0643], ["Se", 0.5535, 0.6951, 0.991], ["Se", 0.5552, 0.6947, 0.1353], ["W", 0.7187, 0.1949, 0.0645], ["Se", 0.3858, 0.8642, 0.9926], ["Se", 0.3865, 0.8611, 0.1373], ["W", 0.8863, 0.528, 0.0638], ["Se", 0.5519, 0.1943, 0.9918], ["Se", 0.5524, 0.1956, 0.1372], ["W", 0.0529, 0.8614, 0.0644], ["Se", 0.7195, 0.5273, 0.9907], ["Se", 0.7201, 0.5311, 0.1351], ["W", 0.0509, 0.3595, 0.0646], ["Se", 0.7195, 0.0285, 0.9917], ["Se", 0.7187, 0.0275, 0.1367], ["O", 0.0355, 0.8463, 0.3001], ["O", 0.7514, 0.7258, 0.8527], ["Ti", 0.9673, 0.309, 0.3617], ["Ti", 0.7427, 0.661, 0.4594], ["Ti", 0.4088, 0.2393, 0.715], ["Ti", 0.4651, 0.7548, 0.754], ["O", 0.601, 0.5234, 0.5158], ["O", 0.0874, 0.2252, 0.7765], ["O", 0.8225, 0.9771, 0.7876], ["Ti", 0.2741, 0.4012, 0.3993], ["Ti", 0.8303, 0.111, 0.6076], ["Ti", 0.403, 0.1713, 0.3762], ["O", 0.0817, 0.2537, 0.4077], ["Ti", 0.9105, 0.1429, 0.7588], ["O", 0.09, 0.6718, 0.3584], ["O", 0.2842, 0.5412, 0.5603], ["Ti", 0.5274, 0.5424, 0.6994], ["O", 0.5968, 0.0674, 0.8355], ["Ti", 0.5307, 0.658, 0.31], ["Ti", 0.3649, 0.9101, 0.4785], ["O", 0.6086, 0.9881, 0.287], ["O", 0.8915, 0.176, 0.3085], ["O", 0.5326, 0.9415, 0.5023], ["Ti", 0.6199, 0.3544, 0.4878], ["O", 0.7865, 0.666, 0.6335], ["O", 0.3738, 0.0218, 0.323], ["O", 0.2254, 0.6892, 0.6606], ["O", 0.3697, 0.5823, 0.7067], ["O", 0.9134, 0.7438, 0.4159], ["O", 0.5082, 0.0581, 0.4125], ["O", 0.7237, 0.3858, 0.239], ["O", 0.2994, 0.7919, 0.3018], ["O", 0.2833, 0.704, 0.7862], ["O", 0.0554, 0.3642, 0.5062], ["O", 0.9877, 0.6249, 0.7668], ["O", 0.4342, 0.6708, 0.2511], ["Ti", 0.1122, 0.1663, 0.6355], ["O", 0.6483, 0.1441, 0.7119], ["Ti", 0.6481, 0.2013, 0.7842], ["O", 0.0012, 0.1591, 0.5741], ["O", 0.0488, 0.4994, 0.8595], ["O", 0.477, 0.2651, 0.4437], ["O", 0.4494, 0.7486, 0.3587], ["O", 0.3717, 0.6971, 0.8968], ["O", 0.4741, 0.777, 0.6102], ["Ti", 0.1613, 0.7758, 0.5927], ["O", 0.3236, 0.9389, 0.6123], ["O", 0.854, 0.2793, 0.6034], ["O", 0.3365, 0.0391, 0.5076], ["O", 0.4958, 0.5434, 0.6135], ["Ti", 0.9188, 0.5634, 0.3965], ["O", 0.3946, 0.3928, 0.739], ["O", 0.1957, 0.9933, 0.3931], ["Ti", 0.2501, 0.6455, 0.3634], ["O", 0.2734, 0.2346, 0.3752], ["O", 0.1845, 0.3352, 0.6665], ["O", 0.6803, 0.698, 0.3939], ["O", 0.7847, 0.0646, 0.5161], ["O", 0.0036, 0.5535, 0.4611], ["Ti", 0.4716, 0.9276, 0.3494], ["O", 0.2464, 0.1738, 0.5898], ["O", 0.9277, 0.9775, 0.3615], ["O", 0.2476, 0.7591, 0.5222], ["O", 0.6096, 0.7354, 0.7181], ["O", 0.8539, 0.4866, 0.6776], ["O", 0.0125, 0.9672, 0.6435], ["O", 0.0447, 0.8197, 0.5656], ["Ti", 0.4411, 0.5461, 0.5271], ["Ti", 0.0857, 0.929, 0.7113], ["Ti", 0.3653, 0.1198, 0.579], ["O", 0.5703, 0.796, 0.8159], ["O", 0.7446, 0.4986, 0.4391], ["O", 0.5495, 0.7198, 0.5077], ["O", 0.2154, 0.1189, 0.7076], ["Ti", 0.6115, 0.8699, 0.5571], ["Ti", 0.6213, 0.4703, 0.5968], ["O", 0.15, 0.4591, 0.3439], ["Ti", 0.7373, 0.7902, 0.7832], ["O", 0.9124, 0.126, 0.6793], ["O", 0.8492, 0.253, 0.7886], ["O", 0.0562, 0.5736, 0.5782], ["Ti", 0.859, 0.6393, 0.7091], ["O", 0.8798, 0.4058, 0.3593], ["O", 0.2509, 0.5762, 0.4384], ["Ti", 0.8442, 0.7724, 0.3473], ["O", 0.4099, 0.5091, 0.354], ["Ti", 0.7739, 0.9956, 0.3292], ["O", 0.6841, 0.2394, 0.4892], ["Ti", 0.8852, 0.8236, 0.5902], ["O", 0.3032, 0.831, 0.4058], ["Ti", 0.1963, 0.8625, 0.3401], ["Ti", 0.5121, 0.0218, 0.6624], ["O", 0.8195, 0.784, 0.5174], ["Ti", 0.3304, 0.6234, 0.6317], ["O", 0.207, 0.8927, 0.7532], ["Ti", 0.6604, 0.4532, 0.2942], ["Ti", 0.8898, 0.4491, 0.6058], ["O", 0.9173, 0.8245, 0.7458], ["O", 0.2909, 0.4777, 0.8181], ["O", 0.4632, 0.8909, 0.7165], ["Ti", 0.973, 0.1867, 0.4874], ["O", 0.8578, 0.2019, 0.4271], ["O", 0.7567, 0.3974, 0.8065], ["O", 0.6986, 0.5912, 0.7461], ["O", 0.453, 0.152, 0.6563], ["O", 0.0447, 0.0704, 0.4749], ["O", 0.7654, 0.9044, 0.5993], ["O", 0.0877, 0.4587, 0.7456], ["O", 0.3503, 0.4229, 0.4711], ["O", 0.5873, 0.55, 0.2701], ["O", 0.5332, 0.3023, 0.3325], ["O", 0.632, 0.0316, 0.6079], ["O", 0.6654, 0.9745, 0.3885], ["O", 0.7665, 0.4652, 0.5617], ["Ti", 0.0958, 0.0821, 0.4018], ["O", 0.5653, 0.4037, 0.6708], ["Ti", 0.9532, 0.4489, 0.7943], ["Ti", 0.1624, 0.726, 0.7337], ["O", 0.8158, 0.5994, 0.327], ["O", 0.5151, 0.2957, 0.5625], ["Ti", 0.1367, 0.5479, 0.5025], ["Ti", 0.2378, 0.5827, 0.8492], ["O", 0.7241, 0.8214, 0.3004], ["O", 0.0541, 0.7643, 0.6725], ["O", 0.4894, 0.2147, 0.7742], ["Ti", 0.208, 0.39, 0.7457], ["Ti", 0.6774, 0.0943, 0.456], ["H", 0.7487, 0.3197, 0.2503], ["H", 0.3808, 0.7154, 0.256], ["H", 0.0501, 0.913, 0.2708], ["H", 0.5906, 0.978, 0.2457], ["H", 0.6022, 0.9851, 0.8352], ["H", 0.6836, 0.6905, 0.8829], ["H", 0.7188, 0.4566, 0.8037], ["H", 0.4609, 0.7449, 0.878]]}, "definitions": "The barrier for holes is the channel's valence edge less the insulator's, and that for electrons is the insulator's conduction edge less the channel's. By our own rule, the glass's valence edge passes over one filled level for every 20 anions, which in oxides usually puts it 0.2 to 0.7 eV under the highest, and with nitrogen can put it further. Its conduction edge passes over up to as many empty levels that are spread over fewer than ten atoms.", "run_times": ["r²SCAN and HSE06 on the channel in our DFT code, 2 runs (3 to 12 atoms): 24 to 45 s each on 16 vCPUs (AMD EPYC, Intel Xeon).", "melt, quench and vibrations of the glass with PET-MAD, 6 runs (105 atoms): 1,273 to 3,228 s each on 4 vCPUs (AMD EPYC, Intel Xeon).", "r²SCAN relaxation of the glass in our DFT code, 6 runs (105 atoms): 143 to 1,404 s each on 16 vCPUs (AMD EPYC, Intel Xeon).", "levels of the glass in our DFT code, once with HSE06 and twice with dielectric-dependent PBE0, 6 runs (105 atoms): 282 to 732 s each on 16 vCPUs (AMD EPYC).", "melt and quench of the film with PET-MAD, 16 runs (135 atoms): 877 to 2,241 s each on 4 vCPUs (AMD EPYC, Intel Xeon).", "relaxation of the sheet on the film with PET-MAD and D3, 16 runs (171 atoms): 391 to 597 s each on 4 vCPUs (AMD EPYC, Intel Xeon).", "r²SCAN+rVV10 relaxation of the stack in our DFT code, 16 runs (171 atoms): 78 to 307 s each on 16 vCPUs (AMD EPYC, Intel Xeon)."]}